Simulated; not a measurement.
{"title": "Diffusion of K through Ni₂Si, by Ni vacancies", "series": ["Guests in Ni₂Si, on the Ni site", "K in silicides, on a metal's site"], "method": "Plane-wave PAW DFT in our DFT code, in a neutral periodic cell of the ideal crystal, of fixed size, at 0 K, with no zero-point energy or spin–orbit coupling. The learned potential PET-OMat-S 1.0 proposed starting structures, and gives none of the values. r²SCAN relaxed them with quicker settings: a 2×2×2 k-mesh, a smearing of 0.2 eV, coarser grids, larger cores for a host's late metals, and plane waves that fade out around 390 eV. r²SCAN's energies are single points at those structures, on a 7×7×6 mesh (interpolated from a coarser one) with that cutoff at 510 eV and a search for lower electronic and magnetic states, and are extrapolated from a smearing of 0.1 eV to none. PBEsol, RPBE and optB86b-vdW gave single points on the coarse mesh, with spin only where r²SCAN has moments and with those structures stretched to each one's own lattice, and take r²SCAN's correction for the mesh.", "search": "The potential found 46 forms and tried 123 paths between them. r²SCAN then made 30 relaxations, screened the saddles that could matter by single points, and made 17 climbing-image elastic bands, from bent starts. No saddle's vibrations were calculated. The search allows one vacancy, within 4.6 Å of the guest, and at most one host atom on a wrong site, so it leaves out clusters of vacancies. This is diffusion through the perfect lattice, while in a real film grain boundaries are often much faster.", "definitions": "The migration barrier is the highest saddle of the lowest path found on which the guest can travel without end, over the defect's lowest form. The pair has to travel as a whole, so the vacancy must also get round the guest, or leave it and come back. A binding energy is positive where the two attract. The activation energies are the highest saddle over the lone guest on its site, with and without the cost of making the vacancy, and hold at low temperature while few guests are paired. But where a vacancy costs less than the binding energy, most guests on these sites are paired in equilibrium, so the one with equilibrium vacancies counts from the pair, and equals the migration barrier. Clusters aren't allowed for. A guest that prefers another sort of site has to pay that difference too. A removed host atom goes to a reservoir at either of two limits. Each is where the host meets that pure element (face-centred cubic Ni; diamond-cubic Si) or, if that comes first, where the other element's vacancies cost nothing. Each method has its own limits, which are named as in r²SCAN. These are outer bounds, which ignore antisites, the host's other compounds and any that the guest would form. A relaxation volume is by how much the defect would swell the crystal at a fixed shape (which the bulk modulus also assumes), and directions are on the conventional cell's three axes.", "known_errors": "Against measurements, the main method's activation energies with equilibrium vacancies, taken at a pure element's chemical potential or midway between the two and not at these records' narrower limits, were 51% off on average (2.25 eV, and at worst 101% too high, for Mo in MoSi₂) for 10 cases in TiC, ZrC, NbC, NiAl, MoSi₂, TiSi₂, CoSi₂ and TiN, and 9 were too high. That misses our mark for the values. The other functionals erred alike. The cell's size and the search's limits explain a part. The rest, which wasn't tested, is probably that real samples are off stoichiometry, and diffuse by clusters of defects or along boundaries. So diffusion in a real film may be many decades faster. The barrier wasn't checked apart from the other terms. In tests, a final mesh 1.6 times as dense moved 9 barriers by 0.01 eV on average (0.4% of their size, and 0.03 eV at most), and 21 vacancies' formation energies by 0.03 eV on average (1.4% of their size, and 0.13 eV at most). Cells of twice the size moved 14 barriers by 0.09 eV on average (3.0% of their size, and 0.39 eV at most), and 12 vacancies' formation energies by 0.07 eV on average (2.3% of their size, and 0.29 eV at most). VASP in our DFT code's place moved 7 barriers by 0.01 eV on average (0.3% of their size, and 0.02 eV at most), and 4 vacancies' formation energies by 0.01 eV on average (0.3% of their size, and 0.02 eV at most). The search can miss a lower path or form. Of 53 routes that a test searched again, twice as hard and with other potentials, 4 ended with a saddle or a resting form over 0.1 eV lower, and 2 with one that much higher, by up to 23% of the barrier. Binding energies are less sure in proportion. The denser mesh moved 7 of them by 0.03 eV on average (9% of their size, and 0.06 eV at most), and the larger cells moved 10 by 0.04 eV (10%, and 0.14 eV at most).", "doubts": ["Some of these results are doubtful; see the notes after them."], "host": {"name": "Ni₂Si", "structure": "Co₂Si type", "space_group": "Pnma (62)", "r²SCAN lattice constants, Å": [4.93, 3.698, 7.01], "r²SCAN bulk modulus, GPa": 219, "supercell": "96 sites, at least 10.19 Å from their images", "formation energy, eV per atom": {"r²SCAN": -0.53, "PBEsol": -0.62, "RPBE": -0.51, "optB86b-vdW": -0.54}, "r²SCAN mean Bader charges, e": {"Ni": -0.28, "Si": 0.56}, "r²SCAN chemical potentials, in eV from the pure elements'": {"Ni-rich": {"Ni": 0.0, "Si": -1.58}, "Si-rich": {"Ni": -0.79, "Si": 0.0}}}, "values": {"migration barrier, eV": {"r²SCAN": 1.96, "PBEsol": 1.85, "RPBE": 1.63, "optB86b-vdW": 1.66}, "vacancy's formation energy, eV": {"against pure Ni": {"r²SCAN": 1.15, "PBEsol": 1.26, "RPBE": 1.13, "optB86b-vdW": 1.16}, "Ni-rich": {"r²SCAN": 1.15, "PBEsol": 1.26, "RPBE": 1.13, "optB86b-vdW": 1.16}, "Si-rich": {"r²SCAN": 0.36, "PBEsol": 0.32, "RPBE": 0.36, "optB86b-vdW": 0.36}}, "activation energy with equilibrium vacancies, eV": {"Ni-rich": {"r²SCAN": 2.17, "PBEsol": 2.33, "RPBE": 2.02, "optB86b-vdW": 2.18}, "Si-rich": {"r²SCAN": 1.96, "PBEsol": 1.85, "RPBE": 1.63, "optB86b-vdW": 1.66}}, "binding energy of the lowest pair, eV": {"r²SCAN": 0.94, "PBEsol": 0.78, "RPBE": 0.74, "optB86b-vdW": 0.65}, "activation energy at a fixed concentration of vacancies, eV": {"r²SCAN": 1.02, "PBEsol": 1.07, "RPBE": 0.89, "optB86b-vdW": 1.02}, "the path's highest hop that moves the guest": {"in which": "an atom of Ni moves 2.54 Å and the guest moves 1.29 Å", "its top over the lowest pair, eV": {"r²SCAN": 1.89, "PBEsol": 1.92, "RPBE": 1.56, "optB86b-vdW": 1.67}}, "directions": "That barrier is for travel along [0 1 0] or any equivalent. A vacancy that goes further than 4.6 Å from the guest wasn't tried, and might open more directions at that barrier.", "migration barrier in all three dimensions (an upper bound), eV": {"r²SCAN": 2.01, "PBEsol": 1.92, "RPBE": 1.69, "optB86b-vdW": 1.67}, "agreement": "r²SCAN, PBEsol, RPBE and optB86b-vdW put the migration barrier from 1.63 to 1.96 eV, a spread of 17% of r²SCAN's value."}, "rates": {"about": "Each is log₁₀ of a rate in s⁻¹, as ν exp(−E/kT) with that functional's energy. ν is 3.8 THz, the frequency in a sine-shaped well of the limiting hop's r²SCAN height, length and mass. That leaves out the entropy and the number of equivalent hops, which can add two or more decades, and an error of 0.1 eV is 0.75 decades at 400 °C.", "one pair's passages over the highest saddle": {"100 °C": {"r²SCAN": -13.9, "PBEsol": -12.5, "RPBE": -9.4, "optB86b-vdW": -9.9}, "400 °C": {"r²SCAN": -2.1, "PBEsol": -1.3, "RPBE": 0.4, "optB86b-vdW": 0.1}, "800 °C": {"r²SCAN": 3.4, "PBEsol": 3.9, "RPBE": 4.9, "optB86b-vdW": 4.8}}}, "the lowest form, in r²SCAN": {"form": "The guest lies off the sites, 1.03 Å from the nearest. Empty or shared sites: Si (1.0 Å from the guest), Ni (1.3 Å from the guest). An atom of Si (3.1 Å from the guest) stands on a site of Ni.", "guest's nearest atoms' distances, Å": {"Ni": [2.5, 2.55, 2.55, 2.62, 2.8, 2.86, 3.01, 3.1], "Si": [2.97, 3.0, 3.02, 3.12, 3.14, 3.21]}, "guest's Bader charge, e": 0.57, "guest's Bader volume, Å³": 12.9, "guest's moment, μB": 0.0, "relaxation volume, Å³": 11.9, "atoms around the guest (x y z from it, Å)": "Ni -2.34 -0.85 -0.18; Ni 1.34 -0.82 2.00; Ni 1.78 1.26 -1.34; Ni -0.86 1.33 -2.08; Ni -0.07 -2.73 0.63; Ni -1.32 -0.84 2.40; Si 2.56 1.06 1.05; Si 0.35 2.91 -0.61; Ni 0.56 -0.76 -2.86; Si -2.62 1.07 1.06; Ni 2.99 -0.78 -0.18; Si -0.07 1.03 2.94; Si 1.51 -2.40 -1.34; Si -1.94 -0.71 -2.45; Ni -0.79 -2.63 -1.77; Ni 1.17 2.82 1.62; Ni -1.89 2.89 -0.17"}, "the highest saddle, in r²SCAN": {"on a hop in which": "an atom of Ni moves 2.85 Å", "that atom's nearest atoms' distances, Å": {"Si": [2.09, 2.28, 2.33], "K": [2.47], "Ni": [2.54, 2.57, 2.65]}, "guest's nearest atoms' distances, Å": {"Ni": [2.47, 2.65, 2.65, 2.7, 2.75, 2.8, 2.81], "Si": [2.63, 2.7, 2.8, 2.8, 2.81, 3.11]}, "guest's Bader charge, e": 0.51, "guest's Bader volume, Å³": 12.1, "guest's moment, μB": 0.0, "relaxation volume, Å³": 17.5, "atoms around the guest (x y z from it, Å)": "Ni -2.01 1.07 0.96; Si -1.33 2.01 -1.06; Ni 1.00 -0.10 2.45; Ni -0.95 -1.98 1.49; Si -1.34 -2.15 -0.94; Ni 1.69 1.78 -1.12; Ni -1.92 -0.11 -1.97; Si 1.68 1.84 1.28; Ni 2.74 -0.10 0.55; Si 1.50 -2.01 1.24; Si 1.21 -0.11 -2.54; Ni 1.70 -1.93 -1.15; Si -1.34 -0.10 2.80; Ni -0.23 1.63 -2.96; Ni -0.24 -1.83 -2.91"}, "path": {"about": "Energies here are r²SCAN's with the quicker settings, over form A, which is the lowest with the final ones. These hops can be repeated without end, and each round advances the guest by 1.85 Å along [0 1 0] on average.", "forms": {"A": {"energy, eV": 0.0, "form": "The guest lies off the sites, 1.03 Å from the nearest. Empty or shared sites: Si (1.0 Å from the guest), Ni (1.3 Å from the guest). An atom of Si (3.1 Å from the guest) stands on a site of Ni."}, "B": {"energy, eV": 0.08, "form": "The guest lies off the sites, 1.02 Å from the nearest. Empty or shared sites: Ni (1.0 Å from the guest), Si (1.3 Å from the guest). An atom of Si (3.0 Å from the guest) stands on a site of Ni."}, "C": {"energy, eV": 0.56, "form": "The guest lies off the sites, 1.0 Å from the nearest. Empty or shared sites: Ni (1.0 Å from the guest), Si (1.7 Å from the guest), Ni (1.7 Å from the guest). An atom of Si (2.6 Å from the guest) lies off the sites, 2.09 Å from an atom of Ni."}, "D": {"energy, eV": 0.59, "form": "The guest is on a site of Ni, 0.32 Å from its centre. Empty site: Ni (2.2 Å from the guest)."}, "E": {"energy, eV": 1.15, "form": "The guest is on a site of Ni, 0.38 Å from its centre. Empty or shared sites: Si (2.0 Å from the guest), Ni (3.8 Å from the guest). An atom of Si (2.7 Å from the guest) lies off the sites, 2.23 Å from an atom of Ni."}, "F": {"energy, eV": 0.2, "form": "The guest lies off the sites, 1.32 Å from the nearest. Empty or shared sites: Ni (1.3 Å from the guest), Ni (1.3 Å from the guest), Si (1.9 Å from the guest). An atom of Si (2.6 Å from the guest) lies off the sites, 2.13 Å from an atom of Ni."}}, "hops": [{"from": "B", "to": "C", "in which": "an atom of Ni moves 2.63 Å, an atom of Si moves 1.98 Å and the guest moves 1.31 Å", "top, eV": 1.53}, {"from": "C", "to": "D", "in which": "an atom of Ni moves 2.85 Å", "top, eV": 1.96}, {"from": "D", "to": "C", "in which": "an atom of Ni moves 2.85 Å", "top, eV": 1.96}, {"from": "C", "to": "E", "in which": "an atom of Ni moves 2.53 Å and the guest moves 1.61 Å", "top, eV": 1.76}, {"from": "E", "to": "F", "in which": "an atom of Ni moves 2.54 Å and the guest moves 1.29 Å", "top, eV": 1.92}, {"from": "F", "to": "E", "in which": "an atom of Ni moves 2.54 Å and the guest moves 1.29 Å", "top, eV": 1.92}, {"from": "E", "to": "C", "in which": "an atom of Ni moves 2.53 Å and the guest moves 1.61 Å", "top, eV": 1.76}, {"from": "C", "to": "B", "in which": "an atom of Ni moves 2.63 Å, an atom of Si moves 1.98 Å and the guest moves 1.31 Å", "top, eV": 1.53}]}, "notes_on_the_results": {"doubts": ["A host atom's hop limits the path, and atoms can take wrong sites well under its top. Cycles with two host atoms on wrong sites weren't tried, so the barrier is an upper bound.", "The host's atoms are arranged otherwise in the lowest pair than round the lone vacancy. The other methods take r²SCAN's choice for each, which may itself make their binding energies differ."]}, "run_times": ["r²SCAN relaxation of the perfect supercell, in our DFT code (96 atoms): 31 s on 16 vCPUs (AMD EPYC).", "r²SCAN single points at the full cutoff, on the fine mesh with a search for lower electronic states, and on the coarse mesh, in our DFT code, 9 runs (95 to 96 atoms): 29 to 36 s each on one H100.", "single points in PBEsol, RPBE, optB86b-vdW, in our DFT code, 4 runs (95 to 96 atoms): 10 to 40 s each on one H100.", "relaxations of a reference crystal or molecule in each functional, in our DFT code, 8 runs (1 to 12 atoms): 6 to 52 s each on 8 vCPUs (AMD EPYC).", "a search for forms and paths with the learned potential PET-OMat-S 1.0, which only proposes structures (95 atoms): 945 s on 8 vCPUs (AMD EPYC).", "a stretch of the search for the lowest path, which is many r²SCAN relaxations and elastic bands, in our DFT code (95 atoms): 208 s on one H100.", "a search for single sites' forms with the learned potential PET-OMat-S 1.0, which only proposes structures, 2 runs (95 to 96 atoms): 71 to 501 s each on 4 vCPUs (AMD EPYC).", "r²SCAN relaxations of one site, in our DFT code, 2 runs (95 to 96 atoms): 99 to 171 s each on 8 vCPUs (AMD EPYC, AMD EPYC 9755)."]}